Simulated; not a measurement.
{"formula": "PdSc6Se3S2", "space_group": "C2/m", "property": "optical response and colour of a metal", "method": {"name": "r²SCAN", "program": "dft", "known_error": "In our tests on 21 metals, its reflectance near 633 nm missed the measured one by 4 percentage points in the median, but by 19 to 28 in copper, TiN and AuAl₂, and in an earlier test by 38 in VN."}, "notes": ["The spectrum is that of independent particles, without local fields or spin–orbit coupling. The free electrons' damping isn't calculated, but taken as 0.1 eV. The transitions between bands are smeared by 0.1 eV, and their lifetimes, which would smooth peaks and dips, are left out.", "A reflectance is a flat surface's at normal incidence, and the colour is that of its mirror reflection in daylight. They and ε are means over polarisations. The film is free-standing and has that mean ε, and the sunlight is AM1.5G. The sphere is far smaller than the wavelength, and a value for a range is a mean over photon energy.", "The lowest plasmon is taken as the first energy at which ε₁ rises through zero with an ε₂ under 2, or under 5 if that zero is sharp. The strongest peak of energy loss can lie far higher. Over 8 eV ε₁ often grazes zero, so the plasmon can be many eV wide, and another zero could have counted. Its energy hasn't been tested against measurement."], "values": {"unscreened_plasma_energy_of_free_electrons_eV": 2.58, "least_unscreened_plasma_energy_over_polarisations_eV": 1.99, "polarisation_of_plasmon_and_onset": "in the direction in which the crystal conducts best", "lowest_plasmon_eV": 17.88, "interband_onset_eV": null, "reflectance_percent": {"450 nm": 24, "550 nm": 37, "633 nm": 51, "650 nm": 52}, "permittivity_at_633_nm": {"ε1": -3.9, "ε2": 7.5}, "interband_ε2": {"0.5 eV": 66, "0.75 eV": 31, "1 eV": 30, "1.25 eV": 18, "1.5 eV": 11, "2 eV": 6.9, "3 eV": 3.7, "5 eV": 8.5}, "plasmonic_quality_−ε1/ε2_at_633_nm": 0.52, "colour_CIELAB": {"L*": 68, "a*": 8, "b*": 21, "C*": 22}, "sunlight_absorbed_by_an_opaque_piece_percent": 48, "daylight_through_a_10_nm_film_percent": 57, "width_of_hyperbolic_range_eV": 0.0, "absorption_of_a_small_sphere_in_water_um2_per_um3": {"400 to 700 nm": 30, "700 to 1350 nm": 9.5}, "mean_interband_ε2_from_800_to_2500_nm": 28}, "structure": {"cell": {"a": 16.65, "b": 3.75, "c": 7.695, "beta": 103.34}, "sites": [["Pd", "2a", 0, 0, 0], ["Sc", "4i", 0.1661, 0, 0.0993], ["Sc", "4i", 0.1719, 0, 0.5717], ["Sc", "4i", 0.4956, 0, 0.7578], ["Se", "2c", 0, 0, 0.5], ["Se", "4i", 0.3326, 0, 0.1679], ["S", "4i", 0.3318, 0, 0.6635]], "relaxed_in": "r²SCAN", "starting_structure": "a calculated one from the Alexandria database"}, "ground_state": {"method": "r²SCAN", "program": "dft", "energy_above_hull_meV_per_atom": 75, "magnetic_order": "none"}, "notes_on_the_results": {"notes": ["The free electrons' plasma energy is 2.58 eV (3.0 along b, 2.6 nearly perpendicular to the ab plane and 2.0 at 5° from a). The plasmon is given for light polarised in the direction in which the crystal conducts best. That polarisation's ε₁ first rises through zero at 2.29 eV, but with an ε₂ of 4.9 that is too damped to count as a plasmon. With such a loss a zero counts only if its width is under a fifth of its energy, and this one's width is 1.65 eV. The lowest zero that is sharp, or has little loss, is the plasmon at 17.88 eV.", "Up to 8 eV, the mean ε₂ of the transitions between bands has a local peak of 8.5 at 5.0 eV. For light polarised in the direction in which the crystal conducts best, the ε₂ of the transitions between bands is already over 1 at 0.3 eV, the lowest energy that is looked at, so no onset is given. A clear window, in which it stays under 1 just above the plasmon, is looked for only where the plasmon lies under 5 eV.", "At 633 nm, depending on the polarisation, the reflectance runs from 47 to 57%, a contrast of 9 points by the unrounded values.", "Between 0.5 and 5 eV, a small sphere of it in water absorbs with its most prominent peak at 2.20 eV, where its cross-section for each volume is 38 μm² per μm³ and ε is −2.4 + 4.9i for the polarisation that absorbs most. The sphere's plasmon needs ε₁ near −3.5 and a small ε₂.", "From 6.24 eV to 6.71 eV, ε₁ is negative for one polarisation and positive for another, and that is the widest of several such stretches. But to count as hyperbolic it has to be larger in size than ε₂ in both, and no such range is 0.05 eV wide. Within that stretch it comes nearest at 6.55 eV, where ε is −0.39 + 6.4i along b and 0.41 + 6.5i at 26° from a."]}, "run_times": {"this_property": ["r²SCAN single point with independent-particle optics (12 atoms, 288 k-points, 144-point k-mesh for the optics, 176 bands, k·p interpolation between the k-points): 78 s on 16 vCPUs (AMD EPYC)."]}}